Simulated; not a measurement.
{"formula": "Ba2LaGeS5", "space_group": "Cmc2_1", "property": "band gap", "method": {"name": "HSE06, without phonons or spin–orbit coupling", "program": "dft", "known_error": "In our tests HSE06 closed several narrow gaps, of up to 0.3 eV, and an optical one of 0.75 eV. A zero can also be false where the real crystal has a lower symmetry."}, "notes": ["The calculation keeps the crystal's symmetry, so it could miss a gap that needs orbitals or charges to order, or atoms to pair."], "structure": {"cell": {"a": 4.377, "b": 17.887, "c": 12.665}, "sites": [["Ba", "4a", 0, 0.1155, 0], ["Ba", "4a", 0, 0.1262, 0.3505], ["La", "4a", 0, 0.1989, 0.656], ["Ge", "4a", 0, 0.4517, 0.2573], ["S", "4a", 0, 0.0319, 0.6864], ["S", "4a", 0, 0.2981, 0.0114], ["S", "4a", 0, 0.3249, 0.3133], ["S", "4a", 0, 0.3517, 0.6746], ["S", "4a", 0, 0.4954, 0.9177]], "relaxed_in": "r²SCAN+rVV10", "starting_structure": "a calculated one from the Alexandria database"}, "values": {"band_gap_eV": 0.0}, "ground_state": {"method": "r²SCAN+rVV10", "program": "dft", "energy_above_hull_meV_per_atom": 69, "band_gap_eV": 0.0, "magnetic_order": "none"}, "run_times": {"this_property": ["HSE06 single point with band energies (18 atoms, 48 k-points, bands at 4 k-points): 4.6 min on 32 vCPUs (AMD EPYC)."]}}